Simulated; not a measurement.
{"formula": "BaLaMnNbO6", "space_group": "P1", "property": "infrared spectrum", "method": {"name": "r²SCAN+U (U = 1.7 eV on Mn), from the harmonic vibrations at Γ and the Born charges, with those charges from Berry phases, and with the electronic permittivity in HSE06", "program": "dft", "known_error": "In our tests of r²SCAN on 200 measured infrared and Raman lines of 41 crystals, half of the frequencies were within 1.6% and nine in ten within 7%, soft ones worst, but no intensity was compared with a measurement; none of those tests was on a magnet."}, "notes": ["In our tests HSE06's electronic permittivity was 5% below the measured one in MnO, and 7 to 25% below PBEsol+U's in four oxides.", "By symmetry, the optical modes are 27A, seen in both Raman and infrared spectra.", "Only a few kinds of bond are examined in naming a mode's motion, so it may also stretch others.", "The lines are at their harmonic, transverse frequencies. Stability away from Γ wasn't calculated. Intensities are areas, averaged over directions and for a mole of the formula as it's written. A relative one has the largest as 100. Only the main shares of the kinetic energy are given.", "The remaining notes are on the crystal's structure and ground state.", "In our tests on oxides of divalent Mn or Ni, the gap in r²SCAN with a U was mostly too narrow, by up to 1.8 eV.", "r²SCAN+U can choose the wrong magnetic order, or give one to a crystal that really has none."], "caution": "The crystal's structure or ground state is in some doubt; see the notes after the results.", "values": {"infrared_active_lines": 27, "strongest_line_cm-1": 320, "its_intensity_km_per_mol": 1382, "total_intensity_km_per_mol": 11277, "highest_polar_longitudinal_frequency_cm-1": 740, "lines": [{"frequency_cm-1": 102, "symmetry": "A", "relative_intensity": 26, "raman_active": true, "kinetic_energy": "O 69%, La 24%"}, {"frequency_cm-1": 110, "symmetry": "A", "relative_intensity": 0, "raman_active": true, "kinetic_energy": "O 55%, La 26%, Ba 17%"}, {"frequency_cm-1": 121, "symmetry": "A", "relative_intensity": 10, "raman_active": true, "kinetic_energy": "La 44%, O 35%, Ba 20%"}, {"frequency_cm-1": 126, "symmetry": "A", "relative_intensity": 5, "raman_active": true, "kinetic_energy": "Ba 45%, La 39%"}, {"frequency_cm-1": 137, "symmetry": "A", "relative_intensity": 22, "raman_active": true, "kinetic_energy": "Ba 40%, O 27%, Nb 16%"}, {"frequency_cm-1": 139, "symmetry": "A", "relative_intensity": 30, "raman_active": true, "kinetic_energy": "Ba 38%, O 28%, La 22%"}, {"frequency_cm-1": 148, "symmetry": "A", "relative_intensity": 8, "raman_active": true, "kinetic_energy": "Ba 31%, O 28%, La 25%"}, {"frequency_cm-1": 164, "symmetry": "A", "relative_intensity": 20, "raman_active": true, "kinetic_energy": "La 25%, Mn 25%, Ba 19%"}, {"frequency_cm-1": 195, "symmetry": "A", "relative_intensity": 70, "raman_active": true, "kinetic_energy": "Mn 59%, O 38%"}, {"frequency_cm-1": 200, "symmetry": "A", "relative_intensity": 77, "raman_active": true, "kinetic_energy": "Mn 63%, O 32%"}, {"frequency_cm-1": 219, "symmetry": "A", "relative_intensity": 73, "raman_active": true, "kinetic_energy": "Mn 59%, O 38%"}, {"frequency_cm-1": 231, "symmetry": "A", "relative_intensity": 9, "raman_active": true, "kinetic_energy": "O 94%"}, {"frequency_cm-1": 241, "symmetry": "A", "relative_intensity": 8, "raman_active": true, "kinetic_energy": "O 78%, Mn 16%"}, {"frequency_cm-1": 252, "symmetry": "A", "relative_intensity": 2, "raman_active": true, "kinetic_energy": "O 97%"}, {"frequency_cm-1": 306, "symmetry": "A", "relative_intensity": 67, "raman_active": true, "kinetic_energy": "Nb 51%, O 40%"}, {"frequency_cm-1": 307, "symmetry": "A", "relative_intensity": 64, "raman_active": true, "kinetic_energy": "Nb 52%, O 41%"}, {"frequency_cm-1": 320, "symmetry": "A", "relative_intensity": 100, "raman_active": true, "kinetic_energy": "Nb 52%, O 40%"}, {"frequency_cm-1": 333, "symmetry": "A", "relative_intensity": 6, "raman_active": true, "kinetic_energy": "O 91%"}, {"frequency_cm-1": 391, "symmetry": "A", "relative_intensity": 4, "raman_active": true, "kinetic_energy": "O 99%"}, {"frequency_cm-1": 400, "symmetry": "A", "relative_intensity": 4, "raman_active": true, "kinetic_energy": "O 100%"}, {"frequency_cm-1": 412, "symmetry": "A", "relative_intensity": 3, "raman_active": true, "kinetic_energy": "O 100%"}, {"frequency_cm-1": 484, "symmetry": "A", "relative_intensity": 17, "raman_active": true, "kinetic_energy": "O 99%", "motion": "stretches Nb–O"}, {"frequency_cm-1": 486, "symmetry": "A", "relative_intensity": 14, "raman_active": true, "kinetic_energy": "O 99%", "motion": "stretches Nb–O"}, {"frequency_cm-1": 510, "symmetry": "A", "relative_intensity": 63, "raman_active": true, "kinetic_energy": "O 95%", "motion": "stretches Nb–O"}, {"frequency_cm-1": 527, "symmetry": "A", "relative_intensity": 55, "raman_active": true, "kinetic_energy": "O 95%", "motion": "stretches Nb–O"}, {"frequency_cm-1": 542, "symmetry": "A", "relative_intensity": 58, "raman_active": true, "kinetic_energy": "O 96%", "motion": "stretches Nb–O"}, {"frequency_cm-1": 735, "symmetry": "A", "relative_intensity": 2, "raman_active": true, "kinetic_energy": "O 100%", "motion": "stretches Nb–O"}]}, "structure": {"cell": {"a": 5.767, "b": 5.76, "c": 5.759, "alpha": 90.42, "beta": 119.45, "gamma": 119.49}, "sites": [["Ba", "1a", 0, 0, 0], ["La", "1a", 0.0035, 0.5163, 0.4869], ["Mn", "1a", 0.5026, 0.2529, 0.75], ["Nb", "1a", 0.5025, 0.7498, 0.2528], ["O", "1a", 0.0226, 0.5321, 0.0577], ["O", "1a", 0.4651, 0.5467, 0.5311], ["O", "1a", 0.4629, 0.9168, 0.95], ["O", "1a", 0.4957, 0.4598, 0.0626], ["O", "1a", 0.5923, 0.0866, 0.4827], ["O", "1a", 0.984, 0.9446, 0.4821]], "relaxed_in": "r²SCAN+U (U = 1.7 eV on Mn)", "starting_structure": "a calculated one from the Alexandria database"}, "ground_state": {"method": "r²SCAN+U", "program": "dft", "energy_above_hull_meV_per_atom": 21, "magnetic_order": "antiferromagnetic"}, "notes_on_the_results": {"notes": ["The Born charges, as means over directions and each element's atoms, are 2.74 for Ba, 4.31 for La, 2.80 for Mn, 6.45 for Nb and −2.72 for O. A line's dipole needn't follow from the mean Born charges, since their principal values run from −4.11 to −1.80 for O.", "The remaining notes are on the crystal's structure and ground state.", "In rougher runs, whose k-points may differ, another magnetic order lies only 1.7 meV per Mn above the one that is given, and has a gap in r²SCAN+U that is about 0.4 eV narrower."]}, "run_times": {"this_property": ["r²SCAN+U finite-difference Γ-point phonons with their ground state (20 atoms, 60 k-points, spin-polarised): 43 min on 16 vCPUs (Intel Xeon).", "r²SCAN+U single point with Berry-phase polarisation, 61 runs (20 atoms, 75 k-points, spin-polarised): 28 s to 1.7 min each on 16 vCPUs (Intel Xeon), summing to 42 min.", "HSE06 single point (20 atoms, 18 k-points, spin-polarised): 1.9 min on 16 vCPUs (Intel Xeon).", "HSE06 DFPT permittivity and Born charges with their ground state (20 atoms, 18 k-points, further k-points of its own for the field's response, spin-polarised): 13 min on 32 vCPUs (Intel Xeon).", "Together these used 30 vCPU-hours."]}}